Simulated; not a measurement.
{"formula": "MnCrSnO6", "space_group": "P4_2nm", "property": "band gap and magnetic moments under pressure", "method": {"name": "r²SCAN+U (U = 1.7 eV on Mn and 1 eV on Cr), from cells of slightly less and more volume with the shape and atoms relaxed, at 0 K", "program": "dft", "known_error": "In our tests of r²SCAN on nine mostly stiff crystals without moments, the gap's dE/d ln V was on average 1.0 eV from the measured one and its dE/dP 7 meV per GPa, though a soft crystal's error per GPa can be many times that, and those tests say nothing of a magnet's slopes."}, "notes": ["The slopes leave out spin–orbit coupling, which can change them.", "The remaining notes are on the crystal's structure and ground state.", "In our tests on oxides, the gap in r²SCAN with a U missed measured ones by 0.5 eV on average, and was about as often too wide as too narrow.", "r²SCAN+U can choose the wrong magnetic order, or give one to a crystal that really has none."], "structure": {"cell": {"a": 4.521, "c": 9.03}, "sites": [["Mn", "2a", 0, 0, 0], ["Cr", "2a", 0, 0, 0.3326], ["Sn", "2a", 0, 0, 0.6639], ["O", "4c", 0.1832, 0.1832, 0.1637], ["O", "4c", 0.2037, 0.2037, 0.49], ["O", "4c", 0.2033, 0.2033, 0.8399]], "relaxed_in": "r²SCAN+U (U = 1.7 eV on Mn and 1 eV on Cr)", "starting_structure": "a calculated one from the Alexandria database"}, "values": {"gap_slope_with_pressure_meV_per_GPa": 16.4, "gap_slope_with_log_volume_eV": -3.8, "least_direct_gap_slope_with_log_volume_eV": -3.53, "log_moment_slope_with_log_volume": 0.62, "hydrostatic_bulk_modulus_GPa": 232}, "ground_state": {"method": "r²SCAN+U", "program": "dft", "energy_above_hull_meV_per_atom": 67, "band_gap_eV": 0.89, "band_gap_with_spin_orbit_eV": 0.89, "magnetic_order": "antiferromagnetic"}, "notes_on_the_results": {"notes": ["With 2% less and more volume (steps of 0.02 in ln V), and the shape and atoms relaxed, in the same magnetic order, the pressure changes by +4.87 and −4.40 GPa, which is a bulk modulus of 232 GPa. Each 1% of volume changes a by 0.38% and c by 0.24%.", "The r²SCAN+U gap changes by +77 meV when squeezed and by −75 meV when stretched, so dE/d ln V is −3.80 eV and dE/dP is 16.4 meV per GPa.", "The least direct gap changes by +70 meV when squeezed and by −71 meV when stretched, so its dE/d ln V is −3.53 eV and its dE/dP is 15.2 meV per GPa.", "The integral of the spin density's size, which is 0.62 μB per atom, changes by −1.20% when squeezed and by +1.29% when stretched, so d ln m/d ln V is 0.62."]}, "run_times": {"this_property": ["r²SCAN+U relaxation in a fixed cell, 5 runs (36 atoms, 100 k-points, spin-polarised): from 29 s (2 steps) to 60 s (4 steps) on 16 vCPUs (AMD EPYC), summing to 3.6 min.", "r²SCAN+U single point with band energies, 3 runs (36 atoms, 100 k-points, bands at 31 k-points, spin-polarised): 36 to 38 s each on 16 vCPUs (AMD EPYC), summing to 1.9 min.", "Together these used 88 vCPU-minutes."]}}